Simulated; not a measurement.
{"formula": "C5H11MnNO6", "space_group": "Cc", "property": "magnetocrystalline anisotropy and orbital moments", "method": {"name": "r²SCAN with spin–orbit coupling, in the projected form, by second variation, without the spins' canting", "program": "dft", "known_error": "On insulators with first-row d³ or high-spin d⁵ ions in our tests, it missed the measured anisotropy by up to 0.35 meV per magnetic atom. On eight of those in the DFT code, second variation missed by up to 0.13 meV, which was half of that crystal's measured value, and gave the wrong sign for one with a tiny anisotropy. r²SCAN has no unique form for spins that can tilt. On 60 random magnets with small cells, in the DFT code but with older PAW data and coarser k-meshes, the spin–orbit part in its multicollinear form, which we trust less, differed from the projected form's by a median of 21%, and had the other sign for 6."}, "notes": ["Spin–orbit coupling is added to the collinear state by second variation. In r²SCAN the spin moments within atomic spheres are Mn ±4.24 μB. This calculation leaves out the U, so its moments and gap differ from the ground state's. Without spin–orbit coupling, and on a rough k-mesh, the gap is about 3.1 eV.", "The anisotropy is for 0 K, and includes the dipolar energy.", "The remaining notes are on the crystal's structure and ground state.", "In our tests on oxides of divalent Mn or Ni, the gap in r²SCAN with a U was mostly too narrow, by up to 1.8 eV.", "r²SCAN+U+rVV10 can choose the wrong magnetic order, or give one to a crystal that really has none."], "caution": "Some of these results are doubtful; see the notes after them.", "values": {"anisotropy_constant_MJ_per_m3": 0.0015, "anisotropy_energy_meV_per_magnetic_atom": 0.002, "easy_axis": "[0.65 0 1]", "hard_axis": "b", "direction_is_clear_of_the_known_error": false}, "structure": {"cell": {"a": 14.338, "b": 8.312, "c": 8.729, "beta": 121.81}, "sites": [["N", "4a", 0.0028, 0.1977, 0.0046], ["H", "4a", 0.0105, 0.3927, 0.8585], ["H", "4a", 0.0525, 0.336, 0.5162], ["H", "4a", 0.0622, 0.2074, 0.8313], ["H", "4a", 0.1118, 0.1677, 0.2836], ["H", "4a", 0.1128, 0.3624, 0.1963], ["H", "4a", 0.1756, 0.1969, 0.1569], ["H", "4a", 0.269, 0.0425, 0.0268], ["H", "4a", 0.2955, 0.4369, 0.4444], ["H", "4a", 0.4169, 0.2626, 0.2247], ["H", "4a", 0.4407, 0.253, 0.5184], ["H", "4a", 0.4903, 0.4264, 0.4873], ["Mn", "4a", 0.3014, 0.2514, 0.7652], ["C", "4a", 0.0534, 0.2031, 0.5175], ["C", "4a", 0.1083, 0.2333, 0.1729], ["C", "4a", 0.2645, 0.4752, 0.0024], ["C", "4a", 0.3287, 0.0281, 0.5114], ["C", "4a", 0.4974, 0.2367, 0.3425], ["O", "4a", 0.1437, 0.1317, 0.6011], ["O", "4a", 0.2504, 0.3331, 0.9453], ["O", "4a", 0.2456, 0.4752, 0.6193], ["O", "4a", 0.3562, 0.1644, 0.5872], ["O", "4a", 0.3653, 0.0299, 0.921], ["O", "4a", 0.4619, 0.3683, 0.9331]], "relaxed_in": "r²SCAN+U+rVV10 (U = 1.7 eV on Mn)", "starting_structure": "a measured one from the Crystallography Open Database"}, "ground_state": {"method": "r²SCAN+U+rVV10", "program": "dft", "energy_above_hull_meV_per_atom": 120, "magnetic_order": "antiferromagnetic"}, "notes_on_the_results": {"notes": ["In the calculated order, spins are opposed in all of the Mn–Mn pairs at 6.01 Å and in all at 6.04 Å. The real crystal's pattern can be another.", "The easiest direction comes out as [0.65 0 1]. Spins along [1 0 −2] cost 0.0020 meV per magnetic atom more, and along b, the hardest, 0.0033. The barrier between the first two is K = 0.0015 MJ/m³. K is less than semilocal functionals usually miss by in an insulator, so which direction is easier isn't settled.", "In meV per magnetic atom, the energy along [1 0 −2] less that along [0.65 0 1] is made of +0.0039 from spin–orbit coupling in second variation and −0.0019 from the dipolar fields between the atoms (without a sample's shape). Half the change in each element's spin–orbit energy is N +0.0000, H +0.0000, Mn +0.0003, C +0.0000, O +0.0035. That splits what two elements cause together equally between them, and would add up to the first part if second order were exact.", "Orbital moments projected on orthogonalised (Löwdin) atomic orbitals are all under 0.002 μB.", "The dipolar part is summed over the spin density of the run without spin–orbit coupling. It leaves out each atom's field on itself, taking an atom to be all the points that lie nearest to it. With touching spheres as the atoms, it would be −0.0010 meV per magnetic atom, in place of −0.0019.", "In its projected form, r²SCAN sees the spin density only along the direction that is being tested, so a tilt of the spins away from that direction has no exchange field. Symmetry lets the spins cant when they lie along some of these directions. The projected form leaves out the energy of that canting, which can exceed the whole anisotropy, and reverse its sign. Second variation in the multicollinear form, which includes canting but can also give an ion a false anisotropy, above all one of spin ½, would make the whole energy along [1 0 −2] less that along [0.65 0 1] −0.0017 meV per magnetic atom, in place of +0.0020, and [−0.06 0 1] the easiest direction.", "The finest k-mesh has 216 points, with a smearing of 0.05 eV. The directions are compared by their free energies at that smearing. The PAW data and the cutoff, of 594 eV, are the defaults of the DFT code.", "The remaining notes are on the crystal's structure and ground state.", "In rougher runs, whose k-points may differ, another magnetic order lies only 2.3 meV per Mn above the one that is given, and has a gap in r²SCAN+U+rVV10 that is about 0.4 eV narrower."]}, "run_times": {"this_property": ["r²SCAN single point (48 atoms, 3×3×3 k-mesh, spin-polarised): 55 s on 8 vCPUs (Intel Xeon).", "NumPy and SciPy, dipolar sum over the spin density: 64 s on 8 vCPUs (Intel Xeon).", "r²SCAN single point with force-theorem magnetic anisotropy, continued from the converged state, 2 runs (48 atoms, 3×3×3 k-mesh, 6×6×6 k-mesh for the non-self-consistent bands, spin-polarised): 11 to 12 min each on 8 vCPUs (Intel Xeon).", "Together these used 3.4 vCPU-hours."]}}